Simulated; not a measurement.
{"formula": "CaNiRh2B", "space_group": "P4/mmm", "property": "magnetocrystalline anisotropy and orbital moments", "method": {"name": "r²SCAN with spin–orbit coupling, in the projected form, by second variation, summed by tetrahedra, without the spins' canting", "program": "dft", "known_error": "On 20 ferromagnetic metals in our tests, given their measured structures and orders, it had the measured easy direction for 16 and the anisotropy constant within a factor of two for 10, but another order can reverse its sign. r²SCAN has no unique form for spins that can tilt. On 60 random magnets with small cells, in the DFT code but with smearing, older PAW data and coarser k-meshes, the spin–orbit part in its multicollinear form, which we trust less, differed from the projected form's by a median of 21%, and had the other sign for 6."}, "notes": ["The anisotropy is for 0 K, and includes the dipolar energy. We haven't tested the orbital moments against measurements.", "The remaining notes are on the crystal's structure and ground state.", "r²SCAN can give a metal moments that are too large, or that the real one lacks, and can choose the wrong order."], "caution": "Some of these results are doubtful; see the notes after them.", "values": {"anisotropy_constant_MJ_per_m3": 0.02, "anisotropy_energy_meV_per_magnetic_atom": 0.0086, "easy_axis": "c", "direction_is_clear_of_the_k_point_error": true, "spin_magnetisation_T": 0.12, "orbital_moments_μB": {"spins along c": {"Ni": 0.032, "Rh": 0.011}, "spins along a": {"Ni": 0.018, "Rh": 0.018}}}, "structure": {"cell": {"a": 4.17, "c": 3.977}, "sites": [["Ca", "1a", 0, 0, 0], ["Ni", "1c", 0.5, 0.5, 0], ["Rh", "2e", 0, 0.5, 0.5], ["B", "1d", 0.5, 0.5, 0.5]], "relaxed_in": "r²SCAN", "starting_structure": "a calculated one from the Alexandria database"}, "ground_state": {"method": "r²SCAN", "program": "dft", "energy_above_hull_meV_per_atom": 89, "magnetic_order": "ferromagnetic"}, "notes_on_the_results": {"notes": ["Spin–orbit coupling is added to the collinear state by second variation. In r²SCAN the spin moments within atomic spheres are Ni 0.47, Rh 0.18 μB.", "The easy axis is c. Spins at right angles to it, along a, cost 0.0086 meV per magnetic atom more, so K = 0.0199 MJ/m³, to within about 0.0095 from the k-points and how they are summed.", "In meV per magnetic atom, the energy along a less that along c is made of +0.0052 from spin–orbit coupling in second variation with smearing, +0.0035 from removing the smearing and −0.0001 from the dipolar fields between the atoms (without a sample's shape). Half the change in each element's spin–orbit energy is Ca −0.0005, Ni +0.0515, Rh −0.0497, B +0.0000. That splits what two elements cause together equally between them, and would add up to the first part if second order were exact. The shares leave out what removing the smearing adds, so they are at best a rough guide to which element causes the anisotropy.", "Orbital moments are means over a site's atoms, projected on orthogonalised (Löwdin) atomic orbitals, in second variation, and positive where parallel to the atom's spin.", "The anisotropy field 2|K|/M would be 0.41 T and the hardness 1.29, but no field, magnetic hardness or energy product is given as a value where μ₀M is under 0.2 T.", "The elements' parts nearly cancel, so second variation may be far off a self-consistent result.", "The dipolar part is summed over the spin density of the run without spin–orbit coupling. It leaves out each atom's field on itself, taking an atom to be all the points that lie nearest to it. With touching spheres as the atoms, it would be +0.0000 meV per magnetic atom, in place of −0.0001.", "In its projected form, r²SCAN sees the spin density only along the direction that is being tested, so a tilt of the spins away from that direction has no exchange field. Symmetry lets the spins cant when they lie along some of these directions. The projected form leaves out the energy of that canting, which can exceed the whole anisotropy, and reverse its sign.", "By the DFT code's own check, second variation's spin–orbit part may be off even in sign, through terms of higher order in the coupling or too coarse a k-mesh.", "The finest k-mesh has 5,488 points. The directions' energies are summed on it by tetrahedra, which have no smearing but converge more slowly with the k-mesh. The density, the spin and orbital moments and the elements' shares have a Gaussian smearing of 0.1 eV. The PAW data and the cutoff, of 528 eV, are the defaults of the DFT code."]}, "run_times": {"this_property": ["r²SCAN single point (5 atoms, 686 k-points, spin-polarised): 14 s on 4 vCPUs (Intel Xeon).", "NumPy and SciPy, dipolar sum over the spin density: 3 s on 4 vCPUs (Intel Xeon).", "r²SCAN single point with force-theorem magnetic anisotropy, continued from the converged state (5 atoms, 686 k-points, 5,488-point k-mesh for the non-self-consistent bands, spin-polarised): 1.9 min on 4 vCPUs (Intel Xeon).", "Together these used 8.9 vCPU-minutes."]}}